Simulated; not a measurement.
{"formula": "Ti5Co6Al", "space_group": "Immm", "property": "orbital make-up of the electronic states", "method": {"name": "r²SCAN, with Löwdin's projections of the states", "program": "our DFT code", "known_error": "In our tests on 61 crystals, our DFT code and VASP agreed within 0.05 eV on a centre and 1 point on a share nine times in ten, but another choice of orbitals often changes a share by 10 to 60% of itself, and typically moves a centre by 0.1 eV, or by 0.3 for an early metal's d and 0.7 for a metal's p."}, "notes": ["Our DFT code projects the states on free atoms' orbitals, made orthogonal by Löwdin's method, and our own script averages over energy, so counts and shares are approximate.", "A shell's centre is the mean energy of the middle 80% of its filled states, over all its element's atoms, and its marks are the means around their 10% and 90% points. Its count includes its share of the bonds, so a formally empty shell has one too.", "Energies are from the Fermi level, and states are counted down to −12 eV, or −17 for Ti 3d and Al 3p. A shell may have gaps between its marks, so its centre is a mean and needn't be a level. Weight in a distant band can pull a mark far out, and the centre too.", "Densities of states are of both spins, and are converged to about 5%, except beside narrow peaks and in dips. Those at the Fermi level are averaged over about 0.1 eV, so beside a steep edge they take in its tail.", "The rest of the states lies in shells that aren't named, such as most elements' outer s, or in no orbital, as between the atoms. Most metals' empty p shells aren't projected on, so their neighbours' counts and shares take in part of that weight.", "The remaining notes are on the crystal's structure and ground state.", "r²SCAN puts the magnetic metals Cr, Fe and Co too low in energy beside many of their compounds, so one that has been made can seem unstable, most of all where that element is among its competing phases.", "r²SCAN can give a metal moments that are too large, or that the real one lacks, and can choose the wrong order."], "values": {"filled_shells": {"Ti 3d": {"electrons_per_atom": 2.9, "centre_eV": -2.44, "lower_mark_eV": -4.3, "upper_mark_eV": -0.7}, "Co 3d": {"electrons_per_atom": 7.8, "centre_eV": -2.53, "lower_mark_eV": -4.0, "upper_mark_eV": -1.3}, "Al 3p": {"electrons_per_atom": 2.8, "centre_eV": -3.47, "lower_mark_eV": -5.8, "upper_mark_eV": -0.8}}, "states_at_the_fermi_level_per_eV_per_atom": 0.42, "mean_states_per_eV_per_atom_in_ranges_from_the_fermi_level": {"−1.5 to 0 eV": 0.72, "−0.3 to 0 eV": 0.36, "0 to 0.3 eV": 0.49, "0 to 1.5 eV": 1.15}, "shares_at_the_fermi_level_percent": {"Ti 3d": 60, "Co 3d": 20, "Al 3p": 4, "the rest": 16}, "states_at_the_fermi_level_per_eV_per_atom_of_its_element": {"Ti 3d": 0.61, "Co 3d": 0.17, "Al 3p": 0.22}}, "structure": {"cell": {"a": 4.191, "b": 5.934, "c": 12.574}, "sites": [["Ti", "2a", 0, 0, 0], ["Ti", "4i", 0, 0, 0.3384], ["Ti", "4j", 0.5, 0, 0.1681], ["Co", "4h", 0, 0.2567, 0.5], ["Co", "8l", 0, 0.2472, 0.1686], ["Al", "2d", 0.5, 0, 0.5]], "relaxed_in": "r²SCAN", "starting_structure": "a calculated one from the Alexandria database"}, "ground_state": {"method": "r²SCAN", "program": "our DFT code", "energy_above_hull_meV_per_atom": 9, "magnetic_order": "ferromagnetic"}, "notes_on_the_results": {"notes": ["Within 1.5 eV of the Fermi level the density of states, per eV and atom and averaged over about 0.1 eV, is highest (2.52) at +1.20 eV. Within 1.5 eV of the Fermi level it is lowest (0.34) at −0.20 eV."]}, "run_times": {"this_property": ["Our DFT code, r²SCAN single point with density of states (12 atoms, 9×9×9 k-mesh, 17×17×17 k-mesh for the density of states, spin-polarised): 2.0 min on 16 vCPUs (AMD EPYC)."]}}